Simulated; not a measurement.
{"formula": "Ba2Cu4Sb3As", "space_group": "P-4m2", "property": "relaxed structure and formation energy", "method": {"name": "r²SCAN", "program": "dft", "known_error": "On compounds other than oxides and halides in our tests, it missed measured formation enthalpies by 0.06 eV per atom and volumes by 1.6% on average. Its competing phases and elements may have used any of our builds. Put on one zero, their energies agreed within 0.13 meV per atom in nine of ten, but about one magnetic run in fifty ended in another state."}, "notes": ["A learned potential took the relaxation's first steps, and DFT finished it. No distortion of lower symmetry was looked for, except any that an order of spins or orbitals brings, so the crystal may be unstable against one.", "The values with spin–orbit coupling rest on a further run, with no atom moved. All the others leave it out.", "The hull is built from a list of measured and predicted phases of these elements, in the same method. Most of those were relaxed by a learned potential and then loosely by DFT, which in a few left the potential's cell as it was.", "In our tests the cohesive energies of 22 transition metals missed by 0.4 eV per atom on average, and a compound carries its elements' errors in proportion.", "The states at the Fermi level are averaged over about 0.1 eV.", "A label such as Cu1 counts that element's sites, in the structure's order.", "Our list of phases has no other structure of this formula, so none was compared."], "structure": {"cell": {"a": 4.644, "c": 10.549}, "sites": [["Ba", "2g", 0, 0.5, 0.2486], ["Cu", "1a", 0, 0, 0], ["Cu", "1b", 0.5, 0.5, 0], ["Cu", "2g", 0, 0.5, 0.6165], ["Sb", "1c", 0.5, 0.5, 0.5], ["Sb", "2g", 0, 0.5, 0.8715], ["As", "1d", 0, 0, 0.5]], "relaxed_in": "r²SCAN", "before_relaxation": {"source": "a calculated one from the Alexandria database", "space_group": "P-4m2", "cell": {"a": 4.673, "c": 10.646}, "sites": [["Ba", "2g", 0, 0.5, 0.2487], ["Cu", "1a", 0, 0, 0], ["Cu", "1b", 0.5, 0.5, 0], ["Cu", "2g", 0, 0.5, 0.6181], ["Sb", "1c", 0.5, 0.5, 0.5], ["Sb", "2g", 0, 0.5, 0.8717], ["As", "1d", 0, 0, 0.5]]}}, "values": {"formation_energy_eV_per_atom": -0.551, "energy_above_hull_meV_per_atom": 16, "cohesive_energy_eV_per_atom": 3.57, "band_gap_eV": 0.0, "states_at_fermi_level_per_eV_per_atom": 0.34, "unenhanced_sommerfeld_coefficient_mJ_per_K2_per_mol_of_atoms": 0.81, "density_g_per_cm3": 7.07, "volume_Å3_per_atom": 22.76, "magnetic_order": "none", "formation_energy_with_spin_orbit_eV_per_atom": -0.551, "band_gap_with_spin_orbit_eV": 0.0, "states_at_fermi_level_with_spin_orbit_per_eV_per_atom": 0.35, "dimensions_of_bonding": 3, "is_polar": false, "nearest_neighbours_Å": {"Cu–As": 2.63, "Cu–Sb": 2.63, "Ba–Cu": 3.5}, "neighbours": {"Ba": "8 Cu (4 at 3.50 and 4 at 3.58 Å), 6 Sb (4 at 3.52 and 2 at 3.53 Å) and 2 As at 3.53 Å [1 more Sb at 3.98 Å]", "Cu1 and Cu2": "4 Sb at 2.69 Å, 4 Cu at 3.28 Å and 4 Ba at 3.50 Å", "Cu3": "3 Sb (2 at 2.63 and 1 at 2.69 Å), 2 As at 2.63 Å and 4 Ba at 3.58 Å", "Sb1": "4 Cu at 2.63 Å and 4 Ba at 3.53 Å", "Sb2": "5 Cu at 2.69 Å and 4 Ba at 3.52 Å [1 more Ba at 3.98 Å]", "As": "4 Cu at 2.63 Å and 4 Ba at 3.53 Å [distorted AsCu₄Ba₄ triangular dodecahedron]"}, "lowest_mixture_of_other_formulas": [{"formula": "BaCu2Sb2", "space_group": "C2/m", "share_of_atoms": 0.75, "formation_energy_eV_per_atom": -0.549, "structure_is_by_analogy": true}, {"formula": "Ba2Cu3As4", "space_group": "Ibam", "share_of_atoms": 0.225, "formation_energy_eV_per_atom": -0.692, "structure_is_by_analogy": true}, {"formula": "Cu", "share_of_atoms": 0.025}], "energy_above_that_mixture_meV_per_atom": 16}, "notes_on_the_results": {"notes": ["The formation energy is relative to bcc Ba, fcc Cu, rhombohedral Sb and black As (not its usual form).", "No lower state came from starting with parallel spins."]}, "run_times": {"relaxation_and_ground_state": ["The learned potential PET-MAD, first guess at the structure, which DFT may not use (10 atoms): 18 s on 4 vCPUs (AMD EPYC).", "r²SCAN single point, 5 runs (10 atoms): from 14 s (144 k-points, light settings) to 43 s (384 k-points) on 4 vCPUs (AMD EPYC), summing to 2.1 min.", "r²SCAN relaxation (10 atoms, 192 k-points, 5 steps): 13 s on 16 vCPUs (AMD EPYC).", "r²SCAN single point with band energies (10 atoms, 196 k-points, bands at 121 k-points): 20 s on 16 vCPUs (AMD EPYC).", "r²SCAN single point with density of states (10 atoms, 147 k-points, 1,176-point k-mesh for the density of states): 20 s on 16 vCPUs (AMD EPYC).", "r²SCAN+SOC single point with density of states (10 atoms, 147 k-points, 1,176-point k-mesh for the density of states): 56 s on 16 vCPUs (AMD EPYC).", "Together these used 39 vCPU-minutes."]}}